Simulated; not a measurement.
{"material": "amorphous SiO₂/largely crystalline HfO₂ with an oxide layer of 75% Al and 25% Hg", "family": "dipole layers between amorphous silica and largely crystalline hafnia", "design": {"dopant": "Al", "codopant": "Hg", "share": 25}, "added_cations_1e14_per_cm2": {"Al": 5.44, "Hg": 1.81}, "method": "Learned potentials made this structure. NEP89 quenched the two films, and PET-MAD relaxed them, and then, with every mass set to 25 u, melted the middle of the stack at 5000 K, held it at 3200 K for 4.5 ps, cooled it to 1400 K in 9 ps and then to 100 K, and relaxed it. r²SCAN at 500 eV (PAW, Γ point, dipole correction) then relaxed it for up to 12 steps, towards 0.12 eV/Å. Atoms tagged 0 stayed where the potentials put them, and those tagged 2 moved as one body. The undoped stacks' and crystalline oxides' values were calculated beforehand in the DFT code, with the same PAW files. A threshold shift is the vacuum step of a blank, which is the same stack with a layer of HfO₂, less this stack's.", "check_against_measurements": "This method missed its check: for six elements, differences between mean shifts were 0.32 V off, where 0.25 was allowed and predicting no change gives 0.44. That supports a large change's direction, and not its size. The other quantities are unchecked. Measured with Al alone, in other stacks: +40 mV for each 10¹⁴/cm² (Suarez-Segovia et al., IEEE Electron Device Letters), and +0.12 V for 0.56 nm of its oxide (Zheng et al., IEEE Transactions on Electron Devices, 2022). No measured shift was compared for Hg.", "limits": "There is no silicon channel, gate metal or fixed charge, and the layer was put at the interface by hand. The potentials have no explicit long-range electrostatics. PET-MAD's energies favour large dipoles more than r²SCAN's do, so it probably exaggerates differences between layers. The slab's free faces can set its gap. The melt's height is fixed by an assumed volume for each oxide, which the added thickness mostly repeats.", "note": "This is one small glass. Its step scatters from glass to glass by 0.6 to 1.2 V, depending on the layer, so only the mean of many is a prediction. A state's shares are as the DFT code divides it among the atoms, and another division would give other shares.", "zero_of_the_shifts": "The blank only adds HfO₂ to HfO₂, which should shift nothing, yet its vacuum step lies 0.26 ± 0.05 V from that of the stack with no layer, for an unknown cause. So the zero of these shifts is unsure by about that much, and those from the blank were mostly more negative than the measured ones.", "threshold_shift_of_all_cells_V": {"mean": -0.363, "standard_error": 0.088, "cells": 101, "mean_from_the_stack_with_no_layer": -0.082}, "r2SCAN": {"vacuum_step_hafnia_less_silica_eV": -2.073, "slab_gap_eV": 2.858, "highest_filled_state_shares": {"O": 0.94, "Si": 0.0, "Hf": 0.03, "Al": 0.01, "Hg": 0.01}, "lowest_empty_state_shares": {"O": 0.47, "Si": 0.0, "Hf": 0.11, "Al": 0.01, "Hg": 0.41}, "threshold_shift_V": 0.215, "largest_force_left_eV_per_angstrom": 0.265, "dopants": {"Al": {"effective_coordination_number": 4.04, "oxygen_bond_angstrom": 1.782, "share_of_its_oxygens_on_Si": 0.29, "share_of_its_oxygens_on_Hf": 0.71}, "Hg": {"effective_coordination_number": 4.0, "oxygen_bond_angstrom": 2.308, "share_of_its_oxygens_on_Si": 0.11, "share_of_its_oxygens_on_Hf": 0.89}}, "Si_O_Si_bridges": 44, "oxygens_on_one_Si": 8, "O_O_bonds": 0}, "structure_from_the_learned_potentials": {"cell_angstrom": [10.5, 10.5, 29.0], "elements": "O O Si O Si O O O O O Si Si O O O O O O O Si O O Si O O O O O Si O O O O Si O Si O Si O O Si O O O Si O O O Si O Si Si Si Si Si O O O O O O O O O Si Si Si Si O Si O Si Hf O O O Hf Hf O O O O O O Hf Hf O O O O O O O O O O O O O O O Hf Hf O O Hf Hf O O Hf Hf O O O Hf O O Hf Hf Hf O Hf O O O O O Hf O O Hf Hf O Hf O O O O Hf Hf O O Hf Hf Al O O Al Hg O O O Al O O Al O O O Al O Al Hg", "tags": "0001001101111000001110110011010100000101011001001011111111001111100000001122122121212221211112212222221121111222212211221121211222112111121211121111111111111111111", "positions_angstrom": [[3.497, 2.172, 6.411], [4.709, 10.22, 8.738], [0.591, 2.062, 8.773], [7.422, 2.569, 9.289], [2.102, 1.363, 6.421], [1.678, 7.81, 5.313], [0.942, 2.235, 10.326], [3.167, 3.64, 11.288], [9.574, 1.588, 8.429], [8.695, 0.94, 10.77], [6.068, 3.389, 9.262], [9.875, 4.901, 11.828], [5.642, 3.808, 10.72], [1.025, 2.388, 5.755], [9.637, 4.157, 6.504], [4.038, 8.484, 5.965], [7.383, 0.137, 8.38], [5.687, 0.768, 6.571], [4.642, 8.546, 10.668], [4.443, 4.594, 11.425], [9.886, 5.916, 10.526], [10.448, 8.305, 9.046], [4.289, 10.107, 10.302], [8.858, 3.624, 11.612], [1.365, 6.654, 7.693], [8.922, 6.267, 8.124], [8.172, 7.892, 10.41], [2.291, 7.683, 9.961], [2.509, 8.99, 6.071], [7.024, 9.73, 12.304], [2.26, 10.498, 5.546], [2.749, 10.451, 10.645], [4.19, 7.248, 8.342], [8.236, 1.189, 9.248], [9.948, 6.637, 5.778], [6.011, 10.142, 7.712], [7.526, 5.428, 6.084], [3.87, 7.337, 9.922], [5.747, 3.474, 6.486], [6.631, 7.118, 12.458], [4.978, 2.168, 7.025], [1.153, 4.927, 15.897], [0.821, 4.197, 12.057], [4.911, 2.234, 8.668], [9.001, 5.64, 6.632], [9.05, 8.419, 12.873], [5.216, 6.1, 6.446], [1.629, 1.094, 7.969], [1.73, 2.968, 11.553], [0.963, 3.523, 8.132], [5.579, 6.39, 13.496], [9.347, 7.095, 9.509], [6.093, 0.588, 12.53], [2.057, 0.148, 12.13], [7.665, 8.249, 11.95], [4.165, 5.958, 10.627], [4.998, 4.983, 12.882], [2.005, 1.736, 12.56], [6.573, 4.87, 8.538], [2.074, 9.091, 7.624], [5.399, 0.778, 13.968], [5.129, 0.59, 11.242], [9.327, 1.406, 13.163], [2.947, 9.924, 13.272], [8.493, 2.089, 11.96], [6.244, 4.941, 6.931], [4.938, 7.596, 6.973], [1.471, 7.997, 8.619], [6.199, 8.6, 7.246], [1.042, 6.544, 6.094], [1.518, 5.007, 5.811], [0.704, 3.779, 6.53], [6.25, 4.47, 19.38], [0.595, 2.444, 19.265], [6.39, 6.478, 21.872], [9.89, 3.955, 21.682], [6.694, 1.528, 18.549], [8.14, 5.363, 22.164], [8.136, 9.242, 23.618], [5.388, 2.551, 19.579], [6.39, 3.954, 21.68], [4.67, 7.956, 18.974], [2.89, 6.478, 21.874], [8.052, 7.696, 19.724], [4.639, 5.364, 22.164], [1.138, 0.115, 22.15], [8.143, 6.803, 23.684], [6.748, 3.427, 17.73], [9.889, 1.235, 21.864], [5.519, 1.255, 16.701], [1.795, 7.668, 19.385], [2.76, 4.066, 18.255], [4.576, 5.393, 20.042], [4.637, 9.243, 23.622], [4.64, 6.802, 23.687], [1.022, 5.263, 20.107], [6.387, 9.206, 21.668], [4.638, 3.989, 23.633], [9.89, 6.48, 21.862], [4.637, 1.547, 23.679], [9.89, 9.209, 21.666], [6.39, 7.953, 23.254], [10.003, 7.433, 19.583], [9.86, 7.287, 15.668], [2.89, 9.204, 21.668], [6.987, 4.644, 16.095], [9.887, 4.008, 19.504], [9.753, 10.018, 14.819], [3.351, 0.058, 17.952], [1.138, 5.363, 22.163], [9.89, 7.951, 23.249], [1.14, 3.989, 23.635], [1.139, 1.547, 23.681], [6.074, 5.887, 17.652], [2.89, 7.952, 23.255], [2.888, 1.23, 21.862], [8.113, 4.971, 20.031], [2.849, 8.443, 14.509], [9.889, 2.696, 23.262], [6.389, 2.696, 23.26], [6.396, 6.037, 14.836], [2.969, 4.55, 16.371], [8.138, 3.989, 23.636], [1.26, 10.5, 20.002], [2.888, 3.954, 21.679], [4.728, 10.263, 20.147], [1.814, 9.037, 16.166], [4.638, 0.114, 22.148], [1.134, 6.802, 23.684], [6.389, 1.23, 21.866], [9.928, 0.708, 19.143], [2.794, 5.884, 19.266], [8.139, 1.547, 23.682], [2.966, 9.384, 19.507], [10.059, 5.915, 18.24], [8.597, 2.376, 19.076], [9.844, 0.67, 17.16], [1.138, 9.242, 23.621], [10.446, 9.186, 16.416], [8.139, 0.117, 22.149], [6.942, 1.957, 12.342], [3.372, 6.313, 17.244], [6.474, 8.894, 19.665], [2.889, 2.696, 23.258], [10.187, 5.703, 16.44], [4.341, 3.456, 15.468], [1.277, 7.588, 13.788], [5.44, 2.088, 15.142], [8.752, 1.696, 15.552], [0.592, 10.036, 12.064], [7.03, 2.891, 15.044], [10.058, 9.032, 18.464], [10.089, 7.222, 13.829], [8.879, 4.615, 16.239], [6.388, 9.963, 18.004], [9.744, 10.162, 13.093], [4.649, 8.613, 16.25], [9.524, 5.736, 13.15], [4.272, 7.235, 13.861], [4.843, 10.161, 17.058], [7.964, 0.093, 19.926], [4.901, 7.226, 17.332], [2.966, 2.086, 19.337]]}, "structure_after_r2SCAN": {"cell_angstrom": [10.5, 10.5, 29.0], "elements": "O O Si O Si O O O O O Si Si O O O O O O O Si O O Si O O O O O Si O O O O Si O Si O Si O O Si O O O Si O O O Si O Si Si Si Si Si O O O O O O O O O Si Si Si Si O Si O Si Hf O O O Hf Hf O O O O O O Hf Hf O O O O O O O O O O O O O O O Hf Hf O O Hf Hf O O Hf Hf O O O Hf O O Hf Hf Hf O Hf O O O O O Hf O O Hf Hf O Hf O O O O Hf Hf O O Hf Hf Al O O Al Hg O O O Al O O Al O O O Al O Al Hg", "tags": "0001001101111000001110110011010100000101011001001011111111001111100000001122122121212221211112212222221121111222212211221121211222112111121211121111111111111111111", "positions_angstrom": [[3.497, 2.172, 6.411], [4.709, 10.22, 8.738], [0.591, 2.062, 8.773], [7.434, 2.568, 9.302], [2.102, 1.363, 6.421], [1.678, 7.81, 5.313], [1.008, 2.214, 10.316], [3.286, 3.56, 11.353], [9.574, 1.588, 8.429], [8.738, 0.875, 10.739], [6.079, 3.384, 9.259], [9.966, 4.819, 11.763], [5.725, 3.811, 10.74], [1.025, 2.388, 5.755], [9.637, 4.157, 6.504], [4.038, 8.484, 5.965], [7.383, 0.137, 8.38], [5.687, 0.768, 6.571], [4.679, 8.492, 10.657], [4.521, 4.573, 11.456], [9.972, 5.821, 10.456], [10.448, 8.305, 9.046], [4.374, 10.06, 10.304], [8.978, 3.51, 11.612], [1.365, 6.654, 7.693], [8.922, 6.267, 8.124], [8.214, 7.73, 10.473], [2.298, 7.671, 9.961], [2.509, 8.99, 6.071], [7.18, 9.567, 12.301], [2.26, 10.498, 5.546], [2.884, 10.489, 10.716], [4.19, 7.248, 8.342], [8.236, 1.189, 9.248], [9.948, 6.637, 5.778], [6.011, 10.142, 7.712], [7.526, 5.428, 6.084], [3.872, 7.297, 9.924], [5.747, 3.474, 6.486], [6.887, 6.956, 12.745], [4.978, 2.168, 7.025], [1.25, 4.523, 15.764], [0.938, 4.191, 12.008], [4.911, 2.234, 8.668], [9.001, 5.64, 6.632], [9.237, 8.298, 12.871], [5.216, 6.1, 6.446], [1.629, 1.094, 7.969], [1.812, 2.933, 11.535], [0.963, 3.523, 8.132], [5.614, 6.354, 13.588], [9.396, 7.038, 9.503], [6.254, 0.422, 12.484], [2.139, 0.141, 12.164], [7.817, 8.084, 12.031], [4.174, 5.92, 10.654], [5.1, 4.939, 12.931], [2.006, 1.724, 12.592], [6.573, 4.87, 8.538], [2.074, 9.091, 7.624], [5.524, 0.484, 13.908], [5.343, 0.485, 11.173], [9.454, 1.253, 13.131], [2.981, 9.984, 13.38], [8.603, 1.978, 11.966], [6.244, 4.941, 6.931], [4.938, 7.596, 6.973], [1.471, 7.997, 8.619], [6.199, 8.6, 7.246], [1.042, 6.544, 6.094], [1.518, 5.007, 5.811], [0.704, 3.779, 6.53], [6.598, 4.007, 19.238], [0.922, 1.923, 19.137], [6.711, 5.893, 21.738], [10.211, 3.37, 21.548], [7.1, 1.081, 18.404], [8.461, 4.778, 22.03], [8.456, 8.657, 23.484], [5.758, 2.078, 19.369], [6.711, 3.369, 21.546], [4.96, 7.473, 18.668], [3.21, 5.893, 21.74], [8.318, 7.189, 19.569], [4.96, 4.779, 22.03], [1.459, -0.47, 22.016], [8.464, 6.218, 23.55], [7.255, 3.015, 17.583], [10.21, 0.65, 21.73], [5.8, 0.868, 16.623], [2.106, 7.147, 19.244], [2.988, 3.623, 18.029], [4.873, 4.858, 19.914], [4.958, 8.658, 23.488], [4.96, 6.217, 23.553], [1.356, 4.751, 19.957], [6.708, 8.621, 21.534], [4.959, 3.404, 23.499], [10.211, 5.896, 21.728], [4.958, 0.962, 23.545], [10.211, 8.624, 21.532], [6.711, 7.368, 23.12], [10.252, 6.903, 19.454], [10.092, 7.031, 15.593], [3.21, 8.619, 21.534], [7.014, 4.284, 15.972], [10.233, 3.497, 19.4], [9.988, 9.852, 14.794], [3.66, -0.314, 17.904], [1.459, 4.778, 22.029], [10.211, 7.366, 23.115], [1.461, 3.404, 23.501], [1.46, 0.962, 23.547], [6.284, 5.376, 17.628], [3.21, 7.367, 23.121], [3.209, 0.645, 21.728], [8.465, 4.493, 19.921], [3.005, 8.4, 14.481], [10.21, 2.112, 23.128], [6.71, 2.111, 23.126], [5.974, 5.993, 15.181], [3.105, 4.168, 16.164], [8.459, 3.404, 23.502], [1.571, 9.954, 19.891], [3.208, 3.369, 21.545], [5.04, 9.671, 20.022], [1.999, 8.826, 16.202], [4.958, -0.471, 22.014], [1.455, 6.217, 23.55], [6.71, 0.645, 21.732], [10.213, 0.198, 19.141], [3.134, 5.405, 19.084], [8.46, 0.962, 23.548], [3.257, 8.853, 19.363], [10.281, 5.404, 18.077], [8.918, 1.896, 19.129], [9.9, 0.248, 17.188], [1.459, 8.657, 23.487], [10.627, 8.871, 16.374], [8.46, -0.468, 22.015], [7.058, 1.83, 12.375], [3.608, 5.877, 17.012], [6.723, 8.385, 19.488], [3.21, 2.111, 23.124], [10.3, 5.372, 16.272], [4.68, 3.165, 15.441], [1.463, 7.5, 13.733], [5.67, 1.731, 15.103], [8.879, 1.3, 15.511], [0.72, 9.949, 12.003], [7.248, 2.526, 14.961], [10.349, 8.547, 18.393], [10.295, 7.079, 13.762], [8.847, 4.602, 15.81], [6.699, 9.526, 17.861], [9.908, 10.028, 13.069], [4.794, 8.31, 16.083], [9.623, 5.656, 13.077], [4.373, 7.327, 13.558], [5.134, 9.769, 16.98], [8.263, -0.443, 19.823], [5.197, 6.736, 16.908], [3.254, 1.604, 19.056]]}, "run_times": ["melt and quench of 2 cells with the learned potential PET-MAD, 64 runs (163 atoms): 2,232 to 5,127 s each on 4 vCPUs (AMD EPYC, Intel Xeon).", "r²SCAN relaxation, 123 runs (163 atoms): 96 to 1,731 s each on 16 vCPUs (AMD EPYC, Intel Xeon).", "HSE06 single point, 3 runs (163 atoms): 412 to 767 s each on 16 vCPUs (AMD EPYC, Intel Xeon)."]}